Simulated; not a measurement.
{"title": "Ligand exchange on a hydrogen-ended face, on Si(100)-(2×1), with one H on each dimer atom: HfCp(NMe₂)₃ binds at Si–H and loses NMe₂ as HNMe₂", "sort": "ligand exchange on a hydrogen-ended face", "process": "Steps of this sort occur in a precursor's half-cycle of atomic layer deposition. These molecules and this surface are one of many combinations that were calculated for comparison, and need not be a working process.", "equation": "Si–H* + HfCp(NMe₂)₃ → Si–Hf(C₅H₅)(NMe₂)₂* + HNMe₂", "notation": "A star marks what is bound to the surface. Cp is cyclopentadienyl and NMe₂ is dimethylamido.", "surface": "Si(100)-(2×1), with one H on each dimer atom", "molecules": ["HfCp(NMe₂)₃, (cyclopentadienyl)tris(dimethylamido)hafnium", "HNMe₂, dimethylamine"], "series": [{"series": "on several surfaces: HfCp(NMe₂)₃ binds at X–H and loses NMe₂ as HNMe₂", "what_changes": "the surface", "here": "Si(100)-(2×1), with one H on each dimer atom"}, {"series": "on Si(100)-(2×1), with one H on each dimer atom: M(C₅H₅)(NMe₂)₃ binds at Si–H and loses NMe₂ as HNMe₂", "what_changes": "the central atom M", "here": "Hf"}, {"series": "on Si(100)-(2×1), with one H on each dimer atom: a precursor of Hf binds at Si–H and loses NMe₂ as HNMe₂", "what_changes": "the rest of the precursor", "here": "HfCp(NMe₂)₃"}], "method": {"slab": "The slab was cut from the bulk crystal, with 7 atomic layers and an H-capped back. The lowest 2 layers and their H are held. The cell has r²SCAN+rVV10's own lattice constants. This is the flat monohydride, whereas a wafer that was last cleaned in HF is rougher and richer in H. For this record DFT relaxed all but the 32 held atoms of the slab's 80 (Si₅₆H₂₄), in a periodic cell of 10.87 by 10.87 Å at 90° (1.18 nm²) that is 30 Å high.", "dft": "Plane-wave PAW DFT in our DFT code, with a cutoff of 510 eV (around which the plane waves fade out), a 2×2 mesh of k-points shifted from Γ by 0.5 and 0.5 of a step, Gaussian smearing of 0.01 eV and a dipole correction. Each gas is one molecule in a box, at the same cutoff. Structures were converged on r²SCAN+rVV10's own forces, to 0.03 eV/Å unless a doubt says otherwise, by our optimiser, in which a learned potential only chooses the next point. Each energy is then a single point with a search for lower electronic states, magnetic ones included. The values in HSE06-D3(BJ), rev-vdW-DF2, RPBE and ωB97M-V are such single points on r²SCAN+rVV10's structures, and not those methods' own minima or saddles. RPBE has no dispersion term, so can put a state that dispersion binds, as it does a large adsorbed molecule, far too high.", "search": "Paths were searched with the potential PET-MAD (PET-MAD-S 1.6, learned from r²SCAN without spin), with D3(BJ) added. From 2 choices of reacting atoms it relaxed 217 poses with the bonds half made, tried to climb from 33 of them to saddles, and drove the bonds from 20 other starts, and found 43 paths, repeats included. A second learned potential made 145 further searches for saddles and relaxed 200 poses of the adsorbed gas. The path that is given began as the second potential's proposal. 5 of the lowest paths were then tried in DFT. The record gives one that runs downhill from the gas if there is one, and otherwise the lowest, preferring those without side reactions. Each saddle has a negative curvature in DFT, and was followed down on both sides. A lower path, or another reaction altogether, may exist. Any barrier between the gas and the path's start wasn't searched for in DFT.", "zero_point_terms": "They are harmonic, from the vibrations of 16 atoms at and around the reacting bonds, with all the others held. Each is for r²SCAN+rVV10's own states, and needn't suit a method whose value is between others. None is given for a value whose free molecule isn't wholly among those atoms.", "warnings": "The optimiser's points go through the program's interface for dynamics, which can warn of a trajectory's energy whenever the search jumps to an unrelated structure. A real change of electronic state at a given structure shows against its single point, and is then listed as a doubt."}, "known_errors": ["This sort of step hasn't been checked against measurements. Where 17 of our saddles' energies from the gas were set against experiments, mostly for small molecules on silicon and metals, r²SCAN+rVV10 was off by 0.38 eV on average (70% of their mean size), and too low in 16. On the same structures the error was 0.30 eV (55%) in rev-vdW-DF2, 0.28 eV (51%) in RPBE.", "In 97 random steps of this kind, searched with one potential, a second search with twice the tries found a path more than 0.1 eV lower, or one with no barrier, in 16, where barriers averaged 0.9 eV. Three slower ones hadn't ended, and neither search can find a mechanism that wasn't among its routes.", "On our structures, mostly of non-metals, VASP's single points repeated 133 of r²SCAN+rVV10's barriers to 0.008 eV on average (1% of their mean size), and 159 reaction energies to 0.012 eV (1%). A finer k-mesh moved such values by under 0.01 eV on average (under 1%), and by 0.17 eV at most.", "Energies are electronic ones, extrapolated to no smearing, with no zero-point, thermal or entropy terms and no spin–orbit coupling. They hold for this slab and coverage, and the slab's size wasn't varied for this case."], "reacting_bonds": {"site_and_mechanism": "at a SiH bonded to three Si, with that group's own hydrogen", "bonds_to_form": ["H79–N102", "Hf81–Si55"], "bonds_to_break": ["Si55–H79"], "bonds_free_to_break_or_stay": ["Hf81–N102"]}, "outcome": "One saddle was found on the path.", "values": [{"quantity": "barrier", "definition": "The energy of the saddle less that of the adsorbed complex. The path itself starts 0.04 eV above the latter, and no barrier between those two was calculated.", "eV": {"r²SCAN+rVV10": 0.57, "HSE06-D3(BJ)": 0.53, "rev-vdW-DF2": 0.57, "RPBE": 0.76, "ωB97M-V": 0.78}, "agreement": "The slab's 4 methods with dispersion span 0.25 eV, or 44% of r²SCAN+rVV10's value.", "zero_point_term_to_add_eV": {"r²SCAN+rVV10": -0.03}}, {"quantity": "saddle's energy from the gas", "definition": "The energy of the saddle less that of the reactants apart. It's negative where the saddle lies below the gas's level.", "eV": {"r²SCAN+rVV10": -0.09, "HSE06-D3(BJ)": -0.27, "rev-vdW-DF2": -0.07, "RPBE": 1.28, "ωB97M-V": -0.03}, "agreement": "The slab's 4 methods with dispersion agree on the sign, and span 0.24 eV. RPBE, without dispersion, has the opposite sign to r²SCAN+rVV10."}, {"quantity": "reverse barrier", "definition": "The energy of the saddle less that of the path's end.", "eV": {"r²SCAN+rVV10": 0.43, "HSE06-D3(BJ)": 0.55, "rev-vdW-DF2": 0.37, "RPBE": -0.19, "ωB97M-V": 0.76}, "agreement": "The slab's 4 methods with dispersion span 0.39 eV, or 91% of r²SCAN+rVV10's value. RPBE, without dispersion, has the opposite sign to r²SCAN+rVV10.", "zero_point_term_to_add_eV": {"r²SCAN+rVV10": -0.21}}, {"quantity": "largest rise", "definition": "Each method's own largest rise from one state to a later one, between the reactants and the products, among the states that it calculated. In r²SCAN+rVV10 it's from the adsorbed complex to the saddle.", "eV": {"r²SCAN+rVV10": 0.57, "HSE06-D3(BJ)": 0.53, "rev-vdW-DF2": 0.57, "RPBE": 1.46, "ωB97M-V": 0.78}, "agreement": "The slab's 4 methods with dispersion span 0.25 eV, or 44% of r²SCAN+rVV10's value.", "zero_point_term_to_add_eV": {"r²SCAN+rVV10": -0.03}}, {"quantity": "adsorption energy", "definition": "The energy of the adsorbed complex less that of the reactants apart. It's negative where the gas binds, before it reacts. Only places near the reacting sites were searched.", "eV": {"r²SCAN+rVV10": -0.66, "HSE06-D3(BJ)": -0.81, "rev-vdW-DF2": -0.64, "RPBE": 0.52, "ωB97M-V": -0.81}, "agreement": "The slab's 4 methods with dispersion agree on the sign, and span 0.17 eV, or 26% of r²SCAN+rVV10's value. RPBE, without dispersion, has the opposite sign to r²SCAN+rVV10."}, {"quantity": "reaction energy", "definition": "The energy of the products apart less that of the reactants apart. It's negative where the step releases energy. The surface after was relaxed from this path's end, and may not be in its lowest form.", "eV": {"r²SCAN+rVV10": -0.13, "HSE06-D3(BJ)": -0.47, "rev-vdW-DF2": -0.12, "RPBE": 0.79, "ωB97M-V": -0.28}, "agreement": "The slab's 4 methods with dispersion agree on the sign, and span 0.35 eV, or 269% of r²SCAN+rVV10's value. RPBE, without dispersion, has the opposite sign to r²SCAN+rVV10."}, {"quantity": "reaction energy to the lowest product found", "definition": "The same equation's energy, to the lowest product of a separate search over sites and conformers, which a learned potential proposed and DFT relaxed. No path to that product was calculated. This case's series take this value. Its route or site, before it relaxed: at a SiH bonded to three Si, with that group's own hydrogen. In it Si55 is bonded to Si42, Si47, Si54 and Hf81; Hf81 is bonded to N102, N111, C85, C84, C86, C82, C83 and Si55.", "eV": {"r²SCAN+rVV10": -0.18, "HSE06-D3(BJ)": -0.53, "rev-vdW-DF2": -0.18, "RPBE": 0.7, "ωB97M-V": -0.34}, "agreement": "The slab's 4 methods with dispersion agree on the sign, and span 0.35 eV, or 194% of r²SCAN+rVV10's value. RPBE, without dispersion, has the opposite sign to r²SCAN+rVV10."}, {"quantity": "reaction energy before anything leaves", "definition": "The energy of the path's end less that of the reactants apart.", "eV": {"r²SCAN+rVV10": -0.53, "HSE06-D3(BJ)": -0.83, "rev-vdW-DF2": -0.44, "RPBE": 1.46, "ωB97M-V": -0.78}, "agreement": "The slab's 4 methods with dispersion agree on the sign, and span 0.39 eV, or 74% of r²SCAN+rVV10's value. RPBE, without dispersion, has the opposite sign to r²SCAN+rVV10."}, {"quantity": "desorption energy of what leaves", "definition": "The energy of the products apart less that of the path's end. It includes the surface's relaxation afterwards, and no barrier to it was searched for.", "eV": {"r²SCAN+rVV10": 0.4, "HSE06-D3(BJ)": 0.36, "rev-vdW-DF2": 0.32, "RPBE": -0.67, "ωB97M-V": 0.5}, "agreement": "The slab's 4 methods with dispersion agree on the sign, and span 0.18 eV, or 45% of r²SCAN+rVV10's value. RPBE, without dispersion, has the opposite sign to r²SCAN+rVV10.", "zero_point_term_to_add_eV": {"r²SCAN+rVV10": -0.09}}], "rate_constants": {"about": "log₁₀ of rates in s⁻¹ over one saddle at one site, by harmonic transition-state theory. Each takes its method's energies, and r²SCAN+rVV10's quantum vibrations of the atoms that the zero-point terms cover, with those under 50 cm⁻¹ raised to that. The spread is that of the methods with dispersion. It isn't the whole error, since tunnelling, other paths, anharmonic motion and the other atoms' entropy are left out. None is given where a barrier is too low for the theory, or from a molecule that the method binds by under 3kT. They haven't been checked against measurements, and aren't rates of growth or etching.", "tables": [{"of": "From the adsorbed complex over the saddle. The molecule can desorb instead, so this doesn't rank gases by how readily they react.", "rates": [{"celsius": 100, "log10_per_second": {"r²SCAN+rVV10": 5.0, "HSE06-D3(BJ)": 5.5, "rev-vdW-DF2": 5.0, "RPBE": null, "ωB97M-V": 2.1}, "spread_in_decades": 3.4}, {"celsius": 200, "log10_per_second": {"r²SCAN+rVV10": 6.6, "HSE06-D3(BJ)": 7.0, "rev-vdW-DF2": 6.6, "RPBE": null, "ωB97M-V": 4.3}, "spread_in_decades": 2.7}, {"celsius": 300, "log10_per_second": {"r²SCAN+rVV10": 7.6, "HSE06-D3(BJ)": 7.9, "rev-vdW-DF2": 7.6, "RPBE": null, "ωB97M-V": 5.7}, "spread_in_decades": 2.2}, {"celsius": 400, "log10_per_second": {"r²SCAN+rVV10": 8.3, "HSE06-D3(BJ)": 8.6, "rev-vdW-DF2": 8.3, "RPBE": null, "ωB97M-V": 6.7}, "spread_in_decades": 1.9}]}, {"of": "Backwards from the path's end over the saddle. The molecule can desorb instead, so this doesn't rank gases by how readily they react.", "rates": [{"celsius": 100, "log10_per_second": {"r²SCAN+rVV10": 9.8, "HSE06-D3(BJ)": 8.1, "rev-vdW-DF2": 10.5, "RPBE": null, "ωB97M-V": 5.4}, "spread_in_decades": 5.1}, {"celsius": 200, "log10_per_second": {"r²SCAN+rVV10": 10.5, "HSE06-D3(BJ)": 9.2, "rev-vdW-DF2": 11.1, "RPBE": null, "ωB97M-V": 7.0}, "spread_in_decades": 4.1}, {"celsius": 300, "log10_per_second": {"r²SCAN+rVV10": 10.9, "HSE06-D3(BJ)": 9.9, "rev-vdW-DF2": 11.5, "RPBE": null, "ωB97M-V": 8.1}, "spread_in_decades": 3.4}, {"celsius": 400, "log10_per_second": {"r²SCAN+rVV10": 11.3, "HSE06-D3(BJ)": 10.4, "rev-vdW-DF2": 11.7, "RPBE": null, "ωB97M-V": 8.9}, "spread_in_decades": 2.8}]}]}, "notes": ["Where two minima follow each other on the path, the saddle between them wasn't located. They can differ in conformation or in bonding.", "HSE06-D3(BJ)'s values are less sure, since the program warned of the saddle and the path's end (dispersion reference change)."], "states": {"about": "All of these are r²SCAN+rVV10's, unless a key names another method. An atom's number is its place in the cell, and a bonded neighbour is any atom within about 1.3 times the sum of the covalent radii, which at a saddle can be a mere contact. Energies count from the surface before the step, with any arriving gas far away. An imaginary wavenumber is from DFT's curvature along a direction that the optimiser's model gave, so its size is a lower limit. Stiff vibrations are the harmonic ones above 1300 cm⁻¹, of the atoms around the reacting bonds alone. Bader's charges are left out where their basins were doubtful, and on a slab with covalent bonds between like atoms, where their signs can mislead. Löwdin's are on another scale, and are too positive by the electrons that their orbitals miss, as their mean shows. A slab's gap and edges are those of the whole thin slab at its k-points, surface states and underside included, so they aren't the material's own. Those points omit Γ, so they can overstate even the slab's gap, and serve only to compare states. Where a molecule has no bound empty level, its LUMO is a state of its box. The dipole is the whole cell's, and is positive where its positive end is on top.", "in_order": [{"state": "the surface before the step", "is": "a minimum", "lengths_Å": {"Si55–H79": 1.49}, "stiff_vibrations_per_cm": [2154, 2161], "bonded_neighbours_Å": {"Si55": "H79 1.49, Si42 2.36, Si47 2.36, Si54 2.41", "H79": "Si55 1.49"}, "loewdin_charges_e": {"Si55": 0.15, "H79": -0.04, "mean of all atoms": 0.04}, "gap_eV": {"r²SCAN+rVV10": 1.69, "HSE06-D3(BJ)": 2.12}, "band_edges_from_the_vacuum_eV": {"r²SCAN+rVV10": {"highest_filled": -5.24, "lowest_empty": -3.56}, "HSE06-D3(BJ)": {"highest_filled": -5.49, "lowest_empty": -3.37}}, "dipole_e_Å": 0.04}, {"state": "the arriving gas", "is": "a molecule of HfC₁₁H₂₃N₃", "lengths_Å": {"Hf81–N102": 2.05}, "bonded_neighbours_Å": {"Hf81": "N111 2.04, N93 2.04, N102 2.05, C85 2.51, C84 2.53, C86 2.54, C82 2.56, C83 2.56", "N102": "C101 1.45, C103 1.45, Hf81 2.05"}, "loewdin_charges_e": {"Hf81": 1.3, "N102": -0.42, "mean of all atoms": 0.04}, "homo_lumo_gap_eV": {"r²SCAN+rVV10": 3.83, "HSE06-D3(BJ)": 4.6}}, {"state": "the adsorbed complex", "is": "a minimum off the path, the lowest that was found with the gas whole, which may lie at another site", "energy_eV": -0.66, "lengths_Å": {"Hf81–N102": 2.04, "H99–Si55": 2.98, "N93–H79": 2.54}, "bonded_neighbours_Å": {"Si55": "H79 1.49, Si42 2.35, Si47 2.36, Si54 2.41", "H79": "Si55 1.49", "Hf81": "N102 2.04, N111 2.05, N93 2.06, C84 2.50, C85 2.51, C83 2.53, C86 2.55, C82 2.55", "N93": "C94 1.44, C92 1.46, Hf81 2.06", "H99": "C94 1.10", "N102": "C101 1.45, C103 1.45, Hf81 2.04"}, "loewdin_charges_e": {"Si55": 0.14, "H79": -0.05, "Hf81": 1.3, "N93": -0.41, "H99": 0.14, "N102": -0.41, "mean of all atoms": 0.04}, "gap_eV": {"r²SCAN+rVV10": 1.31, "HSE06-D3(BJ)": 2.04}, "dipole_e_Å": 0.2}, {"state": "the path's start", "is": "a minimum", "energy_eV": -0.62, "lengths_Å": {"H79–N102": 2.48, "Hf81–Si55": 4.86, "Si55–H79": 1.49, "Hf81–N102": 2.07}}, {"state": "the saddle", "is": "a saddle", "energy_eV": -0.09, "lengths_Å": {"H79–N102": 1.33, "Hf81–Si55": 4.51, "Si55–H79": 1.83, "Hf81–N102": 2.17}, "angles_deg": {"Si55–H79–N102": 164, "Hf81–N102–H79": 106, "H79–Si55–Hf81": 19, "N102–Hf81–Si55": 39}, "imaginary_wavenumber_per_cm": 953, "bonded_neighbours_Å": {"Si55": "H79 1.83, Si42 2.37, Si47 2.38, Si54 2.41", "H79": "N102 1.33, Si55 1.83", "Hf81": "N111 2.01, N93 2.02, N102 2.17, C86 2.47, C85 2.49, C82 2.51, C84 2.56, C83 2.57, C94 2.86", "N102": "H79 1.33, C103 1.47, C101 1.47, Hf81 2.17"}, "loewdin_charges_e": {"Si55": -0.18, "H79": 0.12, "Hf81": 1.31, "N102": -0.38, "mean of all atoms": 0.04}, "gap_eV": {"r²SCAN+rVV10": 1.62, "HSE06-D3(BJ)": 2.07}, "dipole_e_Å": 1.03}, {"state": "intermediate 1", "is": "a minimum", "energy_eV": -0.23, "lengths_Å": {"H79–N102": 1.07, "Hf81–Si55": 4.41, "Si55–H79": 2.32, "Hf81–N102": 2.26}}, {"state": "the path's end", "is": "a minimum", "energy_eV": -0.53, "lengths_Å": {"H79–N102": 1.02, "Hf81–Si55": 3.14, "Si55–H79": 2.74, "Hf81–N102": 2.33}, "bonded_neighbours_Å": {"Si55": "Si47 2.40, Si42 2.42, Si54 2.44, Hf81 3.14", "H79": "N102 1.02", "Hf81": "N111 2.04, N93 2.08, N102 2.33, C82 2.48, C86 2.48, C85 2.53, C83 2.53, C84 2.57, Si55 3.14", "N102": "H79 1.02, C103 1.47, C101 1.48, Hf81 2.33"}, "loewdin_charges_e": {"Si55": -0.29, "H79": 0.31, "Hf81": 1.25, "N102": -0.32, "mean of all atoms": 0.04}, "gap_eV": {"r²SCAN+rVV10": 1.65, "HSE06-D3(BJ)": 2.08}, "dipole_e_Å": 0.8}, {"state": "the surface after the step", "is": "a minimum", "lengths_Å": {"Hf81–Si55": 2.82}, "stiff_vibrations_per_cm": [2144], "bonded_neighbours_Å": {"Si55": "Si47 2.39, Si42 2.40, Si54 2.42, Hf81 2.82", "Hf81": "N111 1.99, N93 2.03, C83 2.47, C82 2.49, C84 2.49, C85 2.54, C86 2.55, C110 2.71, Si55 2.82"}, "loewdin_charges_e": {"Si55": -0.25, "Hf81": 1.16, "mean of all atoms": 0.04}, "gap_eV": {"r²SCAN+rVV10": 1.67, "HSE06-D3(BJ)": 2.1}, "band_edges_from_the_vacuum_eV": {"r²SCAN+rVV10": {"highest_filled": -4.36, "lowest_empty": -2.69}, "HSE06-D3(BJ)": {"highest_filled": -4.61, "lowest_empty": -2.5}}, "dipole_e_Å": 0.62}, {"state": "the leaving gas", "is": "a molecule of C₂H₇N", "lengths_Å": {"H79–N102": 1.01}, "bonded_neighbours_Å": {"H79": "N102 1.01", "N102": "H79 1.01, C101 1.45, C103 1.45"}, "loewdin_charges_e": {"H79": 0.31, "N102": -0.41, "mean of all atoms": 0.04}, "homo_lumo_gap_eV": {"r²SCAN+rVV10": 5.15, "HSE06-D3(BJ)": 5.61}}]}, "structures": {"about": "Positions in Å of the reacting groups and the atoms that hold them, with the vacuum along +z. The slab is periodic in its plane, so two bonded atoms may be printed a cell apart. The minima and saddles are r²SCAN+rVV10's.", "the path's start": "Si42 6.87 9.44 13.73; Si47 9.59 12.15 13.73; Si54 10.37 8.66 14.94; Si55 8.67 10.36 14.95; H79 8.34 10.73 16.36; Hf81 8.59 11.57 19.65; C82 10.95 11.81 20.56; C83 10.69 10.42 20.58; C84 10.56 9.98 19.25; C85 10.73 11.11 18.40; C86 10.98 12.24 19.21; H87 11.09 12.45 21.43; H88 10.60 9.80 21.46; H89 10.37 8.97 18.92; H90 10.68 11.10 17.32; H91 11.15 13.24 18.87; C92 8.41 11.48 22.89; N93 7.86 11.56 21.55; C94 6.41 11.58 21.61; H95 8.10 12.34 23.50; H96 8.07 10.58 23.41; H97 9.50 11.47 22.86; H98 5.97 11.68 20.61; H99 6.01 10.66 22.06; H100 6.05 12.43 22.21; C101 6.12 10.84 17.90; N102 7.31 10.36 18.58; C103 7.41 8.93 18.46; H104 6.04 11.92 17.98; H105 6.12 10.57 16.83; H106 5.20 10.39 18.34; H107 7.65 8.61 17.42; H108 8.19 8.52 19.11; H109 6.47 8.43 18.72; C110 8.30 13.77 17.65; N111 8.00 13.41 19.02; C112 7.46 14.53 19.75; H113 9.06 14.57 17.59; H114 8.69 12.91 17.09; H115 7.41 14.12 17.12; H116 7.25 14.24 20.78; H117 6.53 14.89 19.30; H118 8.16 15.38 19.77", "the saddle": "Si42 6.92 9.47 13.74; Si47 9.56 12.11 13.78; Si54 10.33 8.69 14.94; Si55 8.62 10.38 15.13; H79 8.12 10.57 16.88; Hf81 8.62 11.71 19.44; C82 10.85 11.81 20.57; C83 10.60 10.42 20.44; C84 10.58 10.11 19.07; C85 10.82 11.30 18.35; C86 11.00 12.36 19.27; H87 10.91 12.36 21.50; H88 10.43 9.73 21.25; H89 10.43 9.14 18.62; H90 10.86 11.39 17.27; H91 11.20 13.39 19.03; C92 8.11 11.19 22.61; N93 7.75 11.51 21.25; C94 6.31 11.72 21.14; H95 7.80 11.99 23.30; H96 7.63 10.27 22.95; H97 9.19 11.07 22.71; H98 6.03 12.02 20.12; H99 5.75 10.81 21.38; H100 5.97 12.52 21.81; C101 6.17 10.95 17.59; N102 7.49 10.49 18.05; C103 7.46 9.04 18.28; H104 6.18 12.03 17.44; H105 5.91 10.48 16.63; H106 5.39 10.70 18.31; H107 7.57 8.49 17.34; H108 8.27 8.73 18.95; H109 6.51 8.74 18.74; C110 8.38 13.79 17.47; N111 8.01 13.53 18.85; C112 7.43 14.69 19.49; H113 9.12 14.60 17.38; H114 8.80 12.90 16.99; H115 7.50 14.08 16.87; H116 7.18 14.46 20.53; H117 6.51 15.01 18.98; H118 8.12 15.54 19.48", "the path's end": "Si42 6.96 9.51 13.81; Si47 9.58 12.08 13.79; Si54 10.33 8.66 14.91; Si55 8.67 10.42 15.26; H79 6.99 9.13 16.99; Hf81 8.44 11.15 18.31; C82 9.98 10.74 20.21; C83 9.43 9.46 19.92; C84 9.90 9.06 18.65; C85 10.73 10.09 18.15; C86 10.79 11.12 19.11; H87 9.81 11.32 21.10; H88 8.78 8.89 20.56; H89 9.65 8.15 18.13; H90 11.24 10.09 17.20; H91 11.34 12.04 19.00; C92 6.96 11.32 21.18; N93 7.17 11.80 19.83; C94 6.31 12.96 19.64; H95 7.22 12.10 21.92; H96 5.91 11.06 21.37; H97 7.56 10.44 21.40; H98 6.41 13.37 18.63; H99 5.25 12.71 19.80; H100 6.55 13.76 20.35; C101 5.57 10.52 17.34; N102 6.70 9.68 17.80; C103 6.24 8.74 18.84; H104 5.91 11.23 16.58; H105 4.78 9.90 16.91; H106 5.17 11.07 18.19; H107 5.36 8.20 18.51; H108 7.04 8.03 19.06; H109 6.00 9.31 19.74; C110 8.17 13.73 16.55; N111 8.71 13.07 17.71; C112 9.28 14.06 18.60; H113 8.95 14.29 16.00; H114 7.72 13.01 15.86; H115 7.40 14.45 16.83; H116 9.59 13.62 19.55; H117 8.54 14.84 18.84; H118 10.15 14.56 18.14"}, "run_times": ["search for the step's paths with the learned potential PET-MAD and D3(BJ) (118 atoms): 6,206 s on 16 vCPUs (Intel Xeon).", "first guesses at the step's saddles with the learned potential PET-MAD and D3(BJ) (118 atoms): 464 s on 16 vCPUs (Intel Xeon).", "searches for saddles and their ends with a learned potential, and not DFT, 3 runs (118 atoms): 20 to 234 s each on one shared H100.", "turning groups about their bonds, with no energies: 2 s on 4 vCPUs (AMD EPYC).", "relaxations with a learned potential, and not DFT, 2 runs (108 to 118 atoms): 20 to 43 s each on one shared H100.", "checks of the proposed structures with the learned potential PET-MAD and D3(BJ), 2 runs (118 atoms): 84 to 249 s each on 8 vCPUs (AMD EPYC).", "r²SCAN+rVV10 relaxation in our DFT code, with the learned potential PET-MAD choosing the steps, 10 runs (80 to 118 atoms): 33 to 197 s each on 16 vCPUs (AMD EPYC).", "r²SCAN+rVV10 single point in our DFT code, with a search for lower electronic states, 14 runs (80 to 118 atoms): 61 to 157 s each on 16 vCPUs (AMD EPYC, Intel Xeon).", "r²SCAN+rVV10 relaxation of a molecule in our DFT code, with the learned potential PET-MAD choosing the steps (38 atoms): 113 s on 16 vCPUs (AMD EPYC).", "r²SCAN+rVV10 single point of a molecule in our DFT code, with a search for lower electronic states (38 atoms): 42 s on 16 vCPUs (AMD EPYC).", "r²SCAN+rVV10 search for saddles and their ends in our DFT code, with the learned potential PET-MAD choosing the steps (118 atoms): 2,536 s on 16 vCPUs (AMD EPYC).", "search for the lowest product with the learned potential PET-MAD and D3(BJ) (118 atoms): 384 s on 16 vCPUs (Intel Xeon).", "r²SCAN+rVV10 relaxation of a molecule in our DFT code, with the learned potential PET-MAD choosing the steps, 2 runs (10 atoms): 29 to 30 s each on 8 vCPUs (AMD EPYC).", "r²SCAN+rVV10 single point of a molecule in our DFT code, with a search for lower electronic states, 2 runs (10 atoms): 28 to 32 s each on 8 vCPUs (AMD EPYC).", "rev-vdW-DF2 single point in our DFT code, with a search for lower electronic states, 2 runs (80 to 108 atoms): 32 to 70 s each on 16 vCPUs (AMD EPYC).", "RPBE single point in our DFT code, with a search for lower electronic states, 2 runs (80 to 108 atoms): 24 to 60 s each on 16 vCPUs (AMD EPYC).", "HSE06-D3(BJ) single point in our DFT code, with a search for lower electronic states, 2 runs (80 to 108 atoms): 20 to 35 s each on one H200.", "ωB97M-V single point in our DFT code, with a search for lower electronic states, 2 runs (80 to 108 atoms): 42 to 43 s each on one H200.", "rev-vdW-DF2 single point of a molecule in our DFT code, with a search for lower electronic states (38 atoms): 29 s on 16 vCPUs (AMD EPYC).", "RPBE single point of a molecule in our DFT code, with a search for lower electronic states (38 atoms): 16 s on 16 vCPUs (AMD EPYC).", "HSE06-D3(BJ) single point of a molecule in our DFT code, with a search for lower electronic states (38 atoms): 14 s on one H200.", "ωB97M-V single point of a molecule in our DFT code, with a search for lower electronic states (38 atoms): 42 s on one H200.", "rev-vdW-DF2 single point of a molecule in our DFT code, with a search for lower electronic states (10 atoms): 13 s on 8 vCPUs (AMD EPYC).", "RPBE single point of a molecule in our DFT code, with a search for lower electronic states (10 atoms): 8 s on 8 vCPUs (AMD EPYC).", "HSE06-D3(BJ) single point of a molecule in our DFT code, with a search for lower electronic states (10 atoms): 16 s on 8 vCPUs (AMD EPYC).", "ωB97M-V single point of a molecule in our DFT code, with a search for lower electronic states (10 atoms): 61 s on 8 vCPUs (AMD EPYC).", "rev-vdW-DF2 single points on 4 structures in our DFT code, with a search for lower electronic states (118 atoms): 321 s on 16 vCPUs (AMD EPYC).", "RPBE single points on 4 structures in our DFT code, with a search for lower electronic states (118 atoms): 189 s on 16 vCPUs (AMD EPYC).", "HSE06-D3(BJ) single points on 4 structures in our DFT code, with a search for lower electronic states (118 atoms): 58 s on one H200.", "ωB97M-V single points on 4 structures in our DFT code, with a search for lower electronic states (118 atoms): 188 s on one H200.", "r²SCAN+rVV10 force constants by finite differences in our DFT code, 6 runs (38 to 118 atoms): 232 to 1,076 s each on 16 vCPUs (AMD EPYC, Intel Xeon).", "r²SCAN+rVV10 force constants by finite differences in our DFT code (10 atoms): 211 s on 8 vCPUs (AMD EPYC)."]}